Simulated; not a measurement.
{"formula": "Sc2MoGe2", "space_group": "P4/mbm", "property": "Bader charges", "method": {"name": "r²SCAN, with Bader's analysis of the density", "program": "our DFT code", "known_error": "In our tests on over 100 crystals, our DFT code's and VASP's mean charges of an element differed by 0.01 e in the median, and by about 0.3 e at most, in perchlorates, where our DFT code's match a calculation with all the electrons."}, "notes": ["A Bader charge is not an oxidation state: in a salt it's usually smaller, and in an alloy it also counts how the atoms share the space.", "Our own script averages the atoms' charges, and gives any maximum of the density on a bond between two like atoms of a non-metal or metalloid to those atoms.", "Electrons between the atoms, as in an electride, count as an atom's unless the density has a maximum there."], "caution": "The crystal's structure or ground state is in some doubt; see the notes after the results.", "values": {"mean_charges_e": {"Sc": 1.53, "Mo": -0.3, "Ge": -1.38}, "mean_basin_volumes_Å3": {"Sc": 11.1, "Mo": 23.0, "Ge": 22.4}}, "structure": {"cell": {"a": 6.826, "c": 3.863}, "sites": [["Sc", "4g", 0.1739, 0.6739, 0], ["Mo", "2b", 0, 0, 0.5], ["Ge", "4h", 0.3674, 0.8674, 0.5]], "relaxed_in": "r²SCAN", "starting_structure": "a calculated one from the Alexandria database"}, "ground_state": {"method": "r²SCAN", "program": "our DFT code", "energy_above_hull_meV_per_atom": 61, "magnetic_order": "antiferromagnetic"}, "notes_on_the_results": {"notes": ["The remaining notes are on the crystal's structure and ground state.", "Only some starts reach its moments, and DFT often gives such a metal moments that the real one lacks, so this one's may not be real."]}, "run_times": {"this_property": ["Our DFT code, r²SCAN single point with Bader charges (20 atoms, 250 k-points, spin-polarised): 59 s on 16 vCPUs (AMD EPYC)."]}}